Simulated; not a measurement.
{"formula": "LuCoGa5", "space_group": "P4/mmm", "property": "plasma frequency and Fermi velocity", "method": {"name": "r²SCAN", "program": "The DFT code and BoltzTraP2 26.3.1", "known_error": "In our tests on 28 metals, its plasma frequencies missed the measured ones by 13% in the median and were mostly too high, most of all in the magnets Fe and FeSn, at 1.7 and 2.6 times the measured."}, "notes": ["BoltzTraP2 interpolated the bands from 432 irreducible k-points. The sums over the Fermi surface are at 300 K, without spin–orbit coupling. The plasma frequency is Drude's, unscreened. All electrons are taken to have one mean free path λ, which isn't calculated. Correlations that make electrons heavier are left out."], "structure": {"cell": {"a": 4.143, "c": 6.67}, "sites": [["Lu", "1a", 0, 0, 0], ["Co", "1b", 0, 0, 0.5], ["Ga", "1c", 0.5, 0.5, 0], ["Ga", "4i", 0, 0.5, 0.3085]], "relaxed_in": "r²SCAN", "starting_structure": "a calculated one from the Materials Project"}, "values": {"plasma_frequency_eV": 4.88, "rms_fermi_velocity_1e5_m_per_s": 7.66, "resistivity_times_mean_free_path_1e-16_ohm_m2": 16.4, "lowest_plasma_frequency_eV": 3.75, "highest_plasma_frequency_eV": 5.35, "resistivity_times_mean_free_path_along_best_axis_1e-16_ohm_m2": 13.7, "resistivity_times_mean_free_path_along_worst_axis_1e-16_ohm_m2": 26.6}, "ground_state": {"method": "r²SCAN", "program": "dft", "energy_above_hull_meV_per_atom": 0, "magnetic_order": "none"}, "notes_on_the_results": {"notes": ["The plasma frequency is 5.35 eV in the ab plane and 3.75 along c, with a root mean square of 4.88. On their own k-mesh, these sums have 0.25 states per eV and atom at the Fermi level.", "The resistivity times λ is 13.7 × 10⁻¹⁶ Ω m² in the ab plane and 26.6 along c, with a harmonic mean of 16.4."]}, "run_times": {"this_property": ["r²SCAN single point with band energies, 2 runs (7 atoms, 384 k-points): 13 s (bands at 75 k-points) and 16 s (bands at 168 k-points) on 4 vCPUs (AMD EPYC).", "r²SCAN single point with band energies, 3 runs (7 atoms, 384 k-points): from 9 s to 12 s (both of those: bands at 320 k-points) on 16 vCPUs (AMD EPYC), summing to 30 s.", "BoltzTraP2, band interpolation and Boltzmann transport, 3 runs (7 atoms, 5 bands): from 8 s (168 irreducible k-points) to 9 s (432 irreducible k-points) on 4 vCPUs (Intel Xeon), summing to 26 s.", "Together these used 12 vCPU-minutes."]}}